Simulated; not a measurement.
{"formula": "YF3", "space_group": "Pnma", "property": "shifts of the vibrations at Γ with pressure", "method": {"name": "harmonic modes at Γ, from force constants by perturbation theory in r²SCAN, in cells with 2% less and more volume, with the shape and atoms relaxed", "program": "The DFT code, with our own scripts for the modes and their slopes", "known_error": "In our tests on 14 insulators without moments, half of 62 measured slopes, all under 10 cm⁻¹ per GPa, were met within 0.4, and nine in ten within 1.1."}, "notes": ["A Grüneisen parameter is −d ln ν/d ln V, and a slope is that times the frequency over the bulk modulus, both at zero pressure and 0 K.", "In our tests, two codes' Grüneisen parameters differed by up to 0.15 for lines above 170 cm⁻¹, and mostly by up to 0.4 for those from 90 to 150, and none under 90 was compared. For a line near 90 cm⁻¹ that pressure softens fast, they were −5.9 and −4.4.", "Polar modes are taken at their transverse frequencies.", "The remaining notes are on the crystal's structure and ground state.", "The gap of a halide in r²SCAN is typically 25 to 35% too narrow, by our tests."], "values": {"highest_mode_slope_cm-1_per_GPa": 5.6, "highest_mode_gruneisen_parameter": 1.27, "least_gruneisen_parameter_of_modes_from_50_cm-1": -0.5, "modes": [{"frequency_cm-1": 119, "symmetry": "Ag", "allowed_in": "Raman", "gruneisen_parameter": 0.6, "slope_cm-1_per_GPa": 0.6, "kinetic_energy_and_motion": "Y 89%"}, {"frequency_cm-1": 138, "symmetry": "B1g", "allowed_in": "Raman", "gruneisen_parameter": -0.5, "slope_cm-1_per_GPa": -0.6, "kinetic_energy_and_motion": "F 96%"}, {"frequency_cm-1": 143, "symmetry": "Ag", "allowed_in": "Raman", "gruneisen_parameter": 2.1, "slope_cm-1_per_GPa": 2.6, "kinetic_energy_and_motion": "Y 88%"}, {"frequency_cm-1": 170, "symmetry": "Ag", "allowed_in": "Raman", "gruneisen_parameter": 0.49, "slope_cm-1_per_GPa": 0.7, "kinetic_energy_and_motion": "F 95%"}, {"frequency_cm-1": 243, "symmetry": "Ag", "allowed_in": "Raman", "gruneisen_parameter": 2.56, "slope_cm-1_per_GPa": 5.3, "kinetic_energy_and_motion": "F 92%"}, {"frequency_cm-1": 342, "symmetry": "Ag", "allowed_in": "Raman", "gruneisen_parameter": 1.44, "slope_cm-1_per_GPa": 4.2, "kinetic_energy_and_motion": "F 94%; stretches Y–F"}, {"frequency_cm-1": 367, "symmetry": "Ag", "allowed_in": "Raman", "gruneisen_parameter": 1.64, "slope_cm-1_per_GPa": 5.2, "kinetic_energy_and_motion": "F 98%; stretches Y–F"}, {"frequency_cm-1": 414, "symmetry": "B3g", "allowed_in": "Raman", "gruneisen_parameter": 1.85, "slope_cm-1_per_GPa": 6.6, "kinetic_energy_and_motion": "F 97%; stretches Y–F"}, {"frequency_cm-1": 438, "symmetry": "Ag", "allowed_in": "Raman", "gruneisen_parameter": 1.66, "slope_cm-1_per_GPa": 6.3, "kinetic_energy_and_motion": "F 98%; stretches Y–F"}, {"frequency_cm-1": 510, "symmetry": "B2g", "allowed_in": "Raman", "gruneisen_parameter": 1.27, "slope_cm-1_per_GPa": 5.6, "kinetic_energy_and_motion": "F 98%; stretches Y–F"}], "other_modes_as_cm-1_and_gruneisen_parameter": [[123, 1.9], [135, 4.3], [150, 0.6], [165, 0.1], [173, 0.65], [193, 0.91], [195, 4.48], [202, 0.88], [216, 1.08], [219, 1.17], [220, 0.83], [231, 3.97], [240, 1.51], [254, 1.26], [262, 1.59], [262, 1.77], [269, 1.87], [272, 0.9], [275, 0.63], [293, 2.19], [305, 1.08], [310, 1.23], [320, 1.63], [329, 2.02]], "bulk_modulus_GPa": 116, "percent_change_of_axes_for_1_percent_of_volume": {"a": 0.02, "b": 0.3, "c": 0.67}}, "structure": {"cell": {"a": 6.376, "b": 6.863, "c": 4.377}, "sites": [["Y", "4c", 0.1311, 0.25, 0.062], ["F", "4c", 0.4774, 0.25, 0.9118], ["F", "8d", 0.1653, 0.5632, 0.8796]], "relaxed_in": "r²SCAN", "starting_structure": "a measured one from the Crystallography Open Database"}, "ground_state": {"method": "r²SCAN", "program": "dft", "energy_above_hull_meV_per_atom": 0, "magnetic_order": "none"}, "notes_on_the_results": {"notes": ["11 more frequencies, from 336 to 485 cm⁻¹, aren't listed.", "A separate calculation of its harmonic spectrum, by frozen waves, found no imaginary mode at its own wavevectors."]}, "run_times": {"this_property": ["r²SCAN relaxation in a fixed cell, 8 runs (16 atoms, 192 k-points): from 9 s (1 step) to 25 s (5 steps) on 16 vCPUs, summing to 2.6 min.", "r²SCAN DFPT Γ-point phonons with their ground state, 3 runs (16 atoms, 48 k-points): 59 s to 2.1 min each on 16 vCPUs, summing to 4.9 min.", "Together these used 2.0 vCPU-hours."]}}